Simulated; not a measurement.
{"formula": "NbMoBr6Cl4", "space_group": "P1", "property": "relaxed structure and formation energy", "method": {"name": "r²SCAN+U+rVV10 (U = 2.7 eV on Mo)", "program": "dft", "known_error": "On oxides and halides with a U in our tests, it missed measured formation enthalpies by 0.03 eV per atom and volumes by 2% on average. Its competing phases and elements may have used any of our builds. Put on one zero, their energies agreed within 0.13 meV per atom in nine of ten, but about one magnetic run in fifty ended in another state."}, "notes": ["The hull is built from a list of measured and predicted phases of these elements, in the same method. Most of those were relaxed by a learned potential and then loosely by DFT, which in a few left the potential's cell as it was.", "The energies of the metals with a U, and of O₂, F₂ and Cl₂, each have a shift that is fitted to measured formation enthalpies.", "A label such as Br1 counts that element's sites, in the structure's order.", "The formation energy is relative to bcc Nb, Mo's fitted energy, solid Br₂ and Cl₂'s fitted energy.", "Our list of phases has no other structure of this formula, so none was compared.", "r²SCAN+U+rVV10 can choose the wrong magnetic order, or give one to a crystal that really has none."], "caution": "Some of these results are doubtful; see the notes after them.", "structure": {"cell": {"a": 6.138, "b": 6.776, "c": 9.561, "alpha": 107.1, "beta": 91.34, "gamma": 114.22}, "sites": [["Nb", "1a", 0, 0, 0], ["Mo", "1a", 0.2038, 0.4227, 0.431], ["Br", "1a", 0.0178, 0.4037, 0.6521], ["Br", "1a", 0.1996, 0.0367, 0.7871], ["Br", "1a", 0.3731, 0.4046, 0.176], ["Br", "1a", 0.5576, 0.7825, 0.5559], ["Br", "1a", 0.6422, 0.6433, 0.8881], ["Br", "1a", 0.8364, 0.0267, 0.2648], ["Cl", "1a", 0.2198, 0.8339, 0.0781], ["Cl", "1a", 0.3848, 0.1975, 0.4554], ["Cl", "1a", 0.8167, 0.2311, 0.9788], ["Cl", "1a", 0.9906, 0.5893, 0.3562]], "relaxed_in": "r²SCAN+U+rVV10 (U = 2.7 eV on Mo)", "before_relaxation": {"source": "a calculated one from the Open Quantum Materials Database", "space_group": "P1", "cell": {"a": 6.505, "b": 7.045, "c": 9.774, "alpha": 108.34, "beta": 91.83, "gamma": 114.19}, "sites": [["Nb", "1a", 0, 0, 0], ["Mo", "1a", 0.2061, 0.4284, 0.4334], ["Br", "1a", 0.0336, 0.4033, 0.6479], ["Br", "1a", 0.1844, 0.038, 0.7897], ["Br", "1a", 0.3497, 0.4025, 0.1767], ["Br", "1a", 0.5395, 0.7844, 0.5542], ["Br", "1a", 0.6606, 0.6437, 0.8876], ["Br", "1a", 0.8612, 0.0344, 0.2654], ["Cl", "1a", 0.2186, 0.846, 0.0741], ["Cl", "1a", 0.3947, 0.2235, 0.4552], ["Cl", "1a", 0.8108, 0.2121, 0.9801], ["Cl", "1a", 0.9935, 0.5825, 0.3629]]}}, "values": {"formation_energy_eV_per_atom": -0.917, "energy_above_hull_meV_per_atom": 77, "band_gap_eV": 0.72, "gap_is_direct": false, "least_direct_gap_eV": 0.79, "density_g_per_cm3": 3.94, "volume_Å3_per_atom": 28.49, "magnetic_order": "ferromagnetic", "kind_of_order_is_decided_in_this_method": false, "net_moment_μB_per_formula_unit": 1.0, "dimensions_of_bonding": 0, "is_polar": true, "nearest_neighbours_Å": {"Mo–Cl": 2.27, "Nb–Cl": 2.31, "Nb–Br": 2.41, "Mo–Br": 2.43}, "neighbours": {"Nb": "2 Cl at 2.31 and 2.32 Å and 4 Br (2 at 2.41 to 2.42 and 2 at 2.73 to 2.75 Å) [NbCl₂Br₄ octahedron, uneven bonds, angles 81 to 101°]", "Mo": "2 Cl at 2.27 and 2.28 Å and 4 Br at 2.43 to 2.68 Å [MoCl₂Br₄ octahedron, uneven bonds, angles 83 to 95°]", "Br1 and Br4": "1 Mo at 2.43 to 2.44 Å", "Br2 and Br5": "1 Nb at 2.41 to 2.42 Å", "Br3 and Br6": "1 Mo at 2.66 to 2.68 Å and 1 Nb at 2.73 to 2.75 Å (Mo–Br–Nb 98°)", "Cl1 and Cl3": "1 Nb at 2.31 to 2.32 Å", "Cl2 and Cl4": "1 Mo at 2.27 to 2.28 Å"}, "lowest_mixture_of_other_formulas": [{"formula": "NbCl5", "space_group": "C2/m", "share_of_atoms": 0.4, "formation_energy_eV_per_atom": -1.485, "structure_is_from": "the Materials Project"}, {"formula": "MoBr3", "space_group": "R-3", "share_of_atoms": 0.333, "formation_energy_eV_per_atom": -0.895, "structure_is_by_analogy": true}, {"formula": "Br2", "share_of_atoms": 0.167}, {"formula": "NbBr5", "space_group": "Pnma", "share_of_atoms": 0.1, "formation_energy_eV_per_atom": -1.008, "structure_is_from": "the Materials Project"}], "energy_above_that_mixture_meV_per_atom": 77}, "notes_on_the_results": {"notes": ["DFT reaches this structure both by itself and after a learned potential has taken the relaxation's first steps. No distortion of lower symmetry was looked for, except any that an order of spins or orbitals brings, so the crystal may be unstable against one.", "Through its 4 Br and 2 Cl, Nb shares an edge with 1 Mo. Through its 4 Br and 2 Cl, Mo shares an edge with 1 Nb.", "The strongest bonds, judged by their lengths, form separate NbMoBr₆Cl₄ groups, and the shortest contact between those is Cl–Cl at 3.56 Å.", "The magnetic order is undecided, since the lowest states are too close to rank with confidence.", "Occupations of the d shells' natural orbitals, out of 1 for each spin, with U = 2.7 eV on Mo: Mo, majority 0.99, 0.50, 0.48, 0.42 × 2 and minority 0.46, 0.45, 0.30, 0.29, 0.21.", "The electrons with a U may settle in several states, and this is the lowest that a search found in this cell.", "The band gap is indirect, from a point near k = (0.41, 0.02, 0.22) to Γ. Both edges of the gap belong to the majority spin. The least direct gap within one spin lies at Γ. Here k is in the reciprocal axes of the conventional cell.", "The gap in r²SCAN+U+rVV10 may be too narrow, but a U on Mo or W can also open a gap in a crystal that is really a metal."]}, "run_times": {"relaxation_and_ground_state": ["The learned potential PET-MAD, first guess at the structure, which DFT may not use (12 atoms): 16 s on 4 vCPUs (AMD EPYC).", "r²SCAN+U+rVV10 single point, 17 runs (spin-polarised): from 15 s (12 atoms, 24 k-points) to 63 s (12 atoms, 144 k-points) on 16 vCPUs (Intel Xeon), summing to 9.1 min.", "r²SCAN+U+rVV10 single point, 3 runs (12 atoms, light settings): from 8 s (48 k-points) to 9 s (18 k-points, spin-polarised) on 4 vCPUs (AMD EPYC), summing to 26 s.", "r²SCAN+U+rVV10 search for the lowest filling of the orbitals, 3 runs (12 atoms, 8 k-points, spin-polarised, light settings): 15 to 79 s each on 4 vCPUs (AMD EPYC), summing to 2.8 min.", "r²SCAN+U+rVV10 relaxation, 4 runs (spin-polarised): from 28 s (12 atoms, 24 k-points, 6 steps) to 1.8 min (12 atoms, 120 k-points, 2 steps) on 16 vCPUs (Intel Xeon), summing to 4.9 min.", "r²SCAN+U+rVV10 single point with band energies, 2 runs (12 atoms, 120 k-points, spin-polarised): 46 s (bands at 31 k-points) and 89 s (bands at 231 k-points) on 16 vCPUs (Intel Xeon).", "Together these used 4.5 vCPU-hours."]}}